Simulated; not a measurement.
{"material": "amorphous Zn₅₅Al₂₆In₁₃Si₆ oxide", "family": "amorphous oxide semiconductors", "design": {"base": "Zn", "second": "Si", "second_percent": 6, "third": "In", "third_percent": 13, "fourth": "Al", "fourth_percent": 26}, "nominal_atomic_percent": {"Al": 11.53, "In": 5.76, "O": 55.65, "Si": 2.66, "Zn": 24.39}, "method": "One cell of this glass, which learned potentials quenched from the melt and DFT then relaxed. One cell's values scatter about the glass's. Springs kept the hot anions from pairing. So fast a quench leaves more disorder than a real glass has, and the composition may really crystallise or unmix. VASP then calculated the cells in r²SCAN+rVV10 at one k-point, without spin. A cell counts as relaxed if no force is over 0.15 eV/Å. A learned potential proposes how the ions follow a strain or a field, and directions in which it slides are pinned. That can leave one cell's modulus a fifth too high. The moduli are Voigt's averages, an upper bound. Neighbours are counted within 1.32 times the cation's usual distance to its three nearest anions, and their means are over the cations. The mean bond length averages each kind of bond's median. The formation energy is from the elements' crystals and molecules, whose runs had their own cutoff and k-meshes, with no correction. The electrons' responses are plain r²SCAN's. The spectrum is of independent electrons on a finer mesh, with the empty bands raised by HSE06's shift. Tauc's line is fitted where α is 30,000 to 200,000 per cm, and no gap is given where it ends well below the cells' lowest transitions. The index is at 633 nm, from ε∞ in a finite field, with that spectrum's dispersion.", "check_against_measurements": {"summary": "Against measurements on dense films and bulk glasses of oxides and oxynitrides, this method's mean error, and its root-mean-square error in a change, were: density 1% low and 5% (45 cases); Young's modulus 18% low and 21% (29 cases); index 1% high and 3% (34 cases); dielectric constant κ 3% low and 37% (76 cases); Tauc gap 13% low and 23% (31 cases, and 1 with no value). Over amorphous materials of all sorts, they were 1% high and 2% for 50 bond lengths, and 1% high and 13% for 53 coordination numbers. No formation energy or thermal conductivity was compared.", "properties": {"density": {"bar": "met", "least_change_taken_as_resolved": "12%"}, "Young's modulus": {"bar": "missed, with an error in a change of 21% (23% among films), against a bar of 11% and 64% for predicting no change", "least_change_taken_as_resolved": "26%"}, "refractive index": {"bar": "missed, with an error in a change of 4.1% among films, against a bar of 3.5% and 19% for predicting no change", "least_change_taken_as_resolved": "7%"}, "dielectric constant κ": {"bar": "missed, with an error in a change of 37% (45% among films), against a bar of 15% and 90% for predicting no change", "least_change_taken_as_resolved": "57%"}, "mean bond length": {"bar": "missed, with an error in a change of 2.7% among films, against a bar of 2% and 22% for predicting no change", "least_change_taken_as_resolved": "4%"}, "mean coordination number": {"bar": "missed, with an error in a change of 13% (15% among films), against a bar of 10% and 69% for predicting no change", "least_change_taken_as_resolved": "17%"}}}, "atoms_in_the_cell": {"Al": 12, "In": 6, "O": 58, "Si": 3, "Zn": 25}, "density_g_per_cm3": 4.892, "youngs_modulus_gpa": 99.046, "mean_coordination": 4.391, "mean_bond_length_angstrom": 1.945, "formation_energy_ev_per_atom": -2.173, "static_dielectric_constant": 12.756, "refractive_index": 1.888, "bulk_modulus_gpa": 80.541, "shear_modulus_gpa": 38.241, "electronic_dielectric_constant": 3.44, "hse06_gap_between_levels_at_gamma_ev": 3.21, "failures": [], "structure_from_the_learned_potential": {"cubic_cell_side_angstrom": 10.835, "positions_angstrom": {"Al": [[7.454, 8.269, 8.36], [7.8, 0.581, 3.434], [7.885, 0.6, 8.651], [7.266, 4.52, 3.508], [3.257, 10.188, 1.291], [5.291, 1.408, 10.405], [1.917, 9.38, 4.231], [9.817, 4.131, 2.878], [1.33, 8.024, 10.555], [10.048, 10.547, 7.632], [2.971, 2.751, 8.772], [4.797, 8.86, 6.54]], "In": [[8.177, 4.999, 8.717], [6.758, 9.969, 0.635], [10.368, 1.202, 4.667], [1.972, 4.612, 3.238], [10.189, 4.315, 5.931], [4.667, 6.096, 4.522]], "O": [[4.138, 1.564, 3.525], [3.777, 4.001, 4.313], [5.176, 6.295, 0.424], [1.362, 0.137, 4.771], [6.422, 8.642, 9.805], [1.936, 6.494, 0.546], [7.891, 6.622, 0.698], [0.673, 9.684, 10.798], [10.514, 7.348, 0.41], [0.164, 5.3, 2.459], [6.441, 9.028, 7.084], [1.42, 7.433, 8.815], [7.29, 0.784, 1.808], [3.867, 8.227, 7.977], [2.112, 8.364, 5.694], [3.207, 9.656, 3.005], [6.109, 8.308, 1.892], [6.573, 10.442, 4.262], [10.177, 1.382, 0.637], [0.159, 2.408, 6.377], [1.298, 5.018, 5.239], [4.112, 10.478, 6.181], [0.097, 2.802, 3.323], [4.982, 8.086, 4.962], [6.162, 3.188, 3.367], [6.495, 5.247, 5.196], [8.681, 9.153, 0.588], [8.452, 3.829, 6.993], [3.13, 6.394, 3.149], [6.947, 0.964, 7.23], [4.781, 10.802, 0.546], [8.211, 7.946, 4.528], [2.293, 0.807, 1.123], [4.978, 2.859, 0.474], [2.87, 2.495, 7.034], [3.978, 5.605, 6.645], [6.388, 5.893, 2.748], [3.122, 8.709, 0.234], [8.91, 7.366, 9.278], [9.452, 10.626, 3.146], [8.343, 1.808, 4.556], [3.177, 4.511, 9.287], [9.553, 10.334, 5.94], [6.961, 0.932, 10.064], [7.287, 6.598, 7.561], [0.57, 8.326, 3.592], [0.972, 10.522, 7.839], [8.921, 4.766, 4.269], [1.406, 2.357, 9.47], [9.533, 1.203, 8.495], [10.139, 6.441, 6.453], [8.584, 9.764, 8.372], [2.219, 3.523, 1.486], [6.23, 4.365, 8.855], [10.231, 4.677, 9.001], [5.403, 2.534, 5.784], [8.368, 3.824, 1.976], [4.298, 1.588, 8.978]], "Si": [[4.919, 2.79, 4.262], [8.982, 7.658, 0.05], [6.423, 6.767, 1.397]], "Zn": [[3.088, 6.311, 8.212], [0.996, 0.612, 10.145], [8.085, 6.501, 5.732], [2.821, 4.118, 6.108], [3.589, 7.007, 1.412], [4.914, 1.176, 7.128], [1.911, 4.66, 10.801], [8.425, 2.145, 1.074], [4.532, 10.623, 4.234], [10.599, 2.805, 8.409], [0.504, 7.084, 2.142], [1.799, 1.0, 6.466], [10.083, 10.345, 1.241], [5.055, 4.514, 10.351], [2.012, 8.947, 7.529], [10.582, 6.52, 8.364], [0.87, 6.955, 5.371], [7.39, 2.535, 6.094], [6.54, 8.474, 3.839], [0.838, 2.06, 1.65], [9.695, 9.045, 4.306], [3.68, 2.183, 1.709], [7.513, 10.253, 6.05], [5.851, 5.128, 7.097], [4.564, 8.563, 9.754]]}}, "structure_relaxed_by_dft": {"cubic_cell_side_angstrom": 10.749, "positions_angstrom": {"Al": [[7.409, 8.219, 8.295], [7.731, 0.649, 3.436], [7.872, 0.619, 8.643], [7.185, 4.448, 3.444], [3.221, 10.094, 1.269], [5.271, 1.439, 10.371], [1.926, 9.278, 4.192], [9.709, 4.054, 2.775], [1.315, 7.95, 10.455], [10.013, 10.452, 7.6], [2.951, 2.76, 8.721], [4.778, 8.783, 6.505]], "In": [[8.159, 5.024, 8.75], [6.694, 9.885, 0.693], [10.328, 1.181, 4.631], [1.947, 4.549, 3.134], [10.125, 4.268, 5.8], [4.612, 6.045, 4.483]], "O": [[4.057, 1.532, 3.525], [3.757, 3.97, 4.238], [5.103, 6.304, 0.349], [1.388, 0.123, 4.725], [6.399, 8.617, 9.737], [1.891, 6.379, 0.453], [7.807, 6.542, 0.689], [0.648, 9.606, 10.694], [10.428, 7.286, 0.41], [0.127, 5.229, 2.356], [6.434, 8.974, 7.004], [1.415, 7.404, 8.71], [7.176, 0.79, 1.831], [3.885, 8.135, 7.938], [2.138, 8.281, 5.657], [3.203, 9.551, 2.972], [6.04, 8.228, 1.901], [6.539, 10.374, 4.259], [10.042, 1.387, 0.569], [0.209, 2.4, 6.306], [1.292, 4.97, 5.137], [4.065, 10.395, 6.17], [0.094, 2.762, 3.273], [4.957, 8.029, 4.92], [6.151, 3.065, 3.35], [6.454, 5.167, 5.155], [8.604, 9.077, 0.635], [8.533, 3.793, 7.083], [3.046, 6.366, 3.13], [6.905, 0.991, 7.25], [4.742, 10.718, 0.53], [8.205, 7.753, 4.34], [2.251, 0.785, 1.105], [4.953, 2.875, 0.533], [2.883, 2.471, 6.99], [3.948, 5.561, 6.576], [6.242, 5.776, 2.688], [3.069, 8.619, 0.233], [8.836, 7.286, 9.206], [9.372, 10.581, 3.133], [8.301, 1.797, 4.628], [3.13, 4.506, 9.196], [9.52, 10.214, 5.915], [6.984, 1.059, 10.059], [7.225, 6.546, 7.507], [0.568, 8.25, 3.574], [1.018, 10.468, 7.827], [8.836, 4.673, 4.189], [1.379, 2.413, 9.421], [9.512, 1.2, 8.44], [10.058, 6.374, 6.39], [8.553, 9.692, 8.359], [2.146, 3.516, 1.36], [6.229, 4.321, 8.839], [10.287, 4.683, 9.133], [5.373, 2.53, 5.77], [8.249, 3.769, 1.887], [4.268, 1.594, 8.955]], "Si": [[4.88, 2.743, 4.24], [8.901, 7.595, 0.068], [6.334, 6.701, 1.373]], "Zn": [[3.076, 6.253, 8.17], [0.947, 0.618, 10.003], [8.008, 6.443, 5.678], [2.788, 4.075, 6.043], [3.496, 6.884, 1.37], [4.878, 1.177, 7.114], [1.487, 4.576, 10.53], [8.229, 2.112, 0.901], [4.505, 10.513, 4.206], [10.498, 2.84, 8.304], [0.499, 7.02, 2.132], [1.865, 0.967, 6.403], [10.019, 10.284, 1.242], [4.934, 4.497, 10.263], [2.047, 8.895, 7.478], [10.528, 6.483, 8.273], [0.885, 6.895, 5.301], [7.348, 2.596, 6.138], [6.525, 8.414, 3.831], [0.8, 2.045, 1.567], [9.607, 8.974, 4.273], [3.592, 2.187, 1.698], [7.481, 10.266, 6.026], [5.801, 5.084, 7.078], [4.546, 8.438, 9.733]]}}, "run_times": ["melt and quench on the learned potential PET-MAD-S 1.6 (with VASP's single points, to correct its pressure), 6 runs (97 to 104 atoms): 1,605 to 3,717 s each on 16 vCPUs (AMD EPYC, Intel Xeon).", "r²SCAN+rVV10 relaxation in VASP, 6 runs (97 to 104 atoms): 867 to 2,267 s each on 16 vCPUs (AMD EPYC, Intel Xeon).", "r²SCAN response to a field in VASP, 4 runs (97 to 104 atoms): 1,354 to 2,177 s each on 16 vCPUs (AMD EPYC, Intel Xeon).", "r²SCAN+rVV10 force constants in VASP, 4 runs (97 to 104 atoms): 1,262 to 1,993 s each on 16 vCPUs (AMD EPYC, Intel Xeon).", "r²SCAN+rVV10 elastic constants in VASP, 6 runs (97 to 104 atoms): 2,206 to 3,819 s each on 16 vCPUs (AMD EPYC, Intel Xeon).", "HSE06 levels in VASP, 4 runs (97 to 104 atoms): 223 to 281 s each on 16 vCPUs (AMD EPYC, Intel Xeon).", "r²SCAN optical spectrum in VASP, 4 runs (97 to 104 atoms): 1,254 to 1,785 s each on 16 vCPUs (AMD EPYC)."]}